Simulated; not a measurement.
{"series": "Atoms on a site of Sn, beside O on a site of S, in monolayer SnS₂", "what_changes": "what is put in", "about": "These values are gathered from the members' own records, and the series may have further members that aren't given here. A pair of members is compared in the methods that have both. The methods disagree on it if two put it in opposite orders, each by more than any stated margin, and it's otherwise too close to tell if one is within that margin. Signs are counted likewise. A percentage is null where the mean size is within the margin. Agreement between methods doesn't show that they're right.", "quantities": [{"quantity": "the neutral defect's formation energy, with every element from its own phase, in eV", "methods_and_checks": ["Plane-wave DFT, of single defects or pairs in free-standing monolayers, in cells of 72 to 252 sites at Γ, with no spin–orbit coupling. Each charge's lowest shape and spin was searched for, and charged cells are corrected to a lone defect. HSE06, r²SCAN+rVV10 and rev-vdW-DF2 are relaxed on their own lattices. The screened hybrid, whose exact exchange follows the sheet's screening, is a single point on HSE06's structure. X_Y is X on a site of Y, v a vacancy, ad an adatom and i an interstitial. The levels missed their lab check, by about 15% of the gap against 12 that were measured on substrates, and ordered those no better than chance. HSE06's type of doping was right in 24 of 26 cases. No formation energy was checked against a measurement."], "members": [{"member": "v_Sn–O_S", "note": "At the charge 0 the same atoms were 0.8 eV lower as another defect, in HSE06, which isn't counted.", "HSE06": 3.07, "r²SCAN+rVV10": 3.09, "rev-vdW-DF2": 2.53}, {"member": "Al_Sn–O_S", "HSE06": -1.85, "r²SCAN+rVV10": -2.01, "rev-vdW-DF2": -2.11}, {"member": "Si_Sn–O_S", "HSE06": -1.48, "r²SCAN+rVV10": -1.61, "rev-vdW-DF2": -1.74}, {"member": "Zn_Sn–O_S", "note": "At the charge 0, r²SCAN+rVV10 has another shape or spin than HSE06, and rev-vdW-DF2 starts from that.", "HSE06": 0.19, "r²SCAN+rVV10": 0.24, "rev-vdW-DF2": -0.09}, {"member": "Ga_Sn–O_S", "HSE06": -0.2, "r²SCAN+rVV10": -0.39, "rev-vdW-DF2": -0.48}, {"member": "Ge_Sn–O_S", "HSE06": -0.35, "r²SCAN+rVV10": -0.5, "rev-vdW-DF2": -0.69}, {"member": "As_Sn–O_S", "HSE06": 0.99, "r²SCAN+rVV10": 0.77, "rev-vdW-DF2": 0.41}, {"member": "Cd_Sn–O_S", "HSE06": 0.52, "r²SCAN+rVV10": 0.5, "rev-vdW-DF2": 0.26}, {"member": "In_Sn–O_S", "HSE06": -0.12, "r²SCAN+rVV10": -0.64, "rev-vdW-DF2": -0.6}, {"member": "Sb_Sn–O_S", "HSE06": 0.11, "r²SCAN+rVV10": -0.14, "rev-vdW-DF2": -0.37}, {"member": "Bi_Sn–O_S", "r²SCAN+rVV10": 0.11, "rev-vdW-DF2": -0.14}]}, {"quantity": "the (+1/0) level, in eV above the middle of each method's own gap"}, {"quantity": "the (0/-1) level, in eV above the middle of each method's own gap"}]}